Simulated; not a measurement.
{"formula": "IrSe2", "space_group": "Pnma", "property": "the gap in a hybrid whose share of exact exchange follows the crystal's screening", "method": {"name": "a dielectric-dependent hybrid, starting from the crystal as relaxed in r²SCAN", "program": "dft", "run_in": "DD-r²SCANH", "by_quantity": ["band gap: DD-r²SCANH; without spin–orbit coupling, which may invert its bands"], "in_general": "DD-r²SCANH is r²SCAN with a share 1/ε∞ of exact exchange at every range. Elements beyond Ni bring spin–orbit coupling, except beside some lanthanides. Zero-point motion, narrowing wide gaps by up to 1 eV, is omitted. Allowing for both, over 39 solids (Riemelmoser et al., 2026, Nat. Commun. 17, 8323) its mean error was 0.1 eV for gaps under 4.5 eV and 0.4 above. HSE06 rivals it only below 2 eV. The DFT code gives the permittivity and the levels, and our own scripts find the band edges among them.", "caveats": ["This hybrid has no fitted number, but its authors chose r²SCAN as its base by agreement with measured band gaps, and this crystal may have been among those compared."]}, "notes": ["The DFT code calculated the crystal as relaxed in r²SCAN, with no atom moved, in the dielectric-dependent hybrid DD-r²SCANH, which here is r²SCAN with 5.6% exact exchange at every range."], "caution": "Some of these results are doubtful; see the notes after them.", "structure": {"cell": {"a": 21.147, "b": 3.762, "c": 5.98}, "sites": [["Ir", "4c", 0.0764, 0.25, 0.0692], ["Ir", "4c", 0.3048, 0.25, 0.057], ["Se", "4c", 0.1223, 0.25, 0.4501], ["Se", "4c", 0.2617, 0.25, 0.6814], ["Se", "4c", 0.3614, 0.25, 0.4264], ["Se", "4c", 0.491, 0.25, 0.7236]], "relaxed_in": "r²SCAN", "starting_structure": "a measured one from the Crystallography Open Database"}, "values": {"band_gap_by_DD-r²SCANH_in_eV": null, "excess_of_the_least_direct_gap_over_the_band_gap_by_DD-r²SCANH_in_eV": null, "electronic_permittivity_by_r²SCAN": 17.74}, "notes_on_the_results": {"notes": ["That share is the inverse of the electronic permittivity, which by perturbation theory in r²SCAN is 17.7, the mean of the principal values 16.2, 16.9 and 20.1.", "Band gap in DD-r²SCANH, without spin–orbit coupling: 0.49 eV, indirect, from a point near k = (0, 0.14, 0) to the zone-boundary point k = (0, 0.5, 0.5). The least direct gap is 0.86 eV, at a point near k = (0, 0, 0.12). Here k is in the reciprocal axes of the conventional cell.", "The gap with the coupling isn't given. The coupling leaves r²SCAN with a gap of only 0.23 eV, so this calculation can't rule out that it inverts the bands, which this hybrid would misjudge."]}, "run_times": {"this_calculation": ["r²SCAN DFPT permittivity and Born charges with their ground state (24 atoms, 80 k-points, further k-points of its own for the field's response): 2.9 min on 16 vCPUs (AMD EPYC).", "r²SCAN-based global hybrid single point, 2 runs (24 atoms, 42 k-points): 2.5 to 2.8 min each on 32 vCPUs (AMD EPYC).", "r²SCAN-based global hybrid single point with band energies, 3 runs (24 atoms, 42 k-points): from 4.4 min to 5.3 min (both of those: bands at 7 k-points) on 32 vCPUs (AMD EPYC), summing to 15 min.", "r²SCAN+SOC single point with band energies (24 atoms, 30 k-points, with a search for the band edges over many further k-points): 44 s on 16 vCPUs (AMD EPYC).", "Together these used 12 vCPU-hours."]}}